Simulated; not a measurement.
{"series": "Defects on P's site in AlP, at a charge of −1, as scatterers of heat", "what_changes": "the guest", "about": "These values are gathered from the members' own records, and the series may have further members that aren't given here. A pair of members is compared in the methods that have both. The methods disagree on it if two put it in opposite orders, each by more than any stated margin, and it's otherwise too close to tell if one is within that margin. Signs are counted likewise. A percentage is null where the mean size is within the margin. Agreement between methods doesn't show that they're right.", "quantities": [{"quantity": "the thermal resistivity that 1e20 defects per cm³ add at 300 K, in m K/kW", "methods_and_checks": ["Each value is from VASP's force constants in that method, our T-matrix for one defect, and phono3py's Boltzmann equation, with our own sum over the three lowest branches. HSE06 and PBEsol take part of their force constants from r²SCAN, so the three aren't independent. Scattering by free carriers is left out, and for dopants that give them the measured added resistivity is typically four times r²SCAN's. For other impurities r²SCAN's is typically off by a factor of 1.6, either way. Both missed our pass mark of 1.5. Defects nearly always lower the conductivity, so the tally of signs says little here."], "members": [{"member": "C", "r²SCAN": 4.34, "HSE06": 4.27, "PBEsol": 4.3}, {"member": "O", "note": "In r²SCAN the guest has moved 0.8 Å off the site of the P that it replaces, so it isn't a plain substitution.", "r²SCAN": 10.3, "HSE06": 10.7, "PBEsol": 11.0}, {"member": "Si", "r²SCAN": 1.54, "HSE06": 1.51, "PBEsol": 1.68}, {"member": "Ge", "r²SCAN": 7.53, "HSE06": 7.51, "PBEsol": 8.37}, {"member": "Sn", "r²SCAN": 13.3, "HSE06": 13.3, "PBEsol": 14.6}], "agreement": {"all methods": {"on_each_member's_sign": {"agree": 5, "disagree": 0}, "on_each_pair's_order": {"agree": 10, "disagree": 0}}, "HSE06 against r²SCAN": {"on_each_member's_sign": {"agree": 5, "disagree": 0}, "on_each_pair's_order": {"agree": 10, "disagree": 0}, "mean_difference": 0.056, "mean_absolute_difference_as_percent_of_the_mean_size": 1.4, "mean_absolute_difference_in_changes_between_members_as_percent_of_their_mean_size": 3.3}, "PBEsol against r²SCAN": {"on_each_member's_sign": {"agree": 5, "disagree": 0}, "on_each_pair's_order": {"agree": 10, "disagree": 0}, "mean_difference": 0.588, "mean_absolute_difference_as_percent_of_the_mean_size": 8.2, "mean_absolute_difference_in_changes_between_members_as_percent_of_their_mean_size": 11.5}}}, {"quantity": "the fall in the conductivity, as a mean over directions, at 300 K with 1e20 defects per cm³, in per cent", "methods_and_checks": ["Each value is from VASP's force constants in that method, our T-matrix for one defect, and phono3py's Boltzmann equation, with our own sum over the three lowest branches. HSE06 and PBEsol take part of their force constants from r²SCAN, so the three aren't independent. Scattering by free carriers is left out, and for dopants that give them the measured added resistivity is typically four times r²SCAN's. For other impurities r²SCAN's is typically off by a factor of 1.6, either way. Both missed our pass mark of 1.5. Defects nearly always lower the conductivity, so the tally of signs says little here."], "members": [{"member": "C", "r²SCAN": 31.8, "HSE06": 31.4, "PBEsol": 26.6}, {"member": "O", "note": "In r²SCAN the guest has moved 0.8 Å off the site of the P that it replaces, so it isn't a plain substitution.", "r²SCAN": 52.5, "HSE06": 53.3, "PBEsol": 48.0}, {"member": "Si", "r²SCAN": 14.2, "HSE06": 13.9, "PBEsol": 12.4}, {"member": "Ge", "r²SCAN": 44.7, "HSE06": 44.6, "PBEsol": 41.4}, {"member": "Sn", "r²SCAN": 58.8, "HSE06": 58.7, "PBEsol": 55.2}], "agreement": {"margin": 1.0, "all methods": {"on_each_member's_sign": {"agree": 5, "disagree": 0}, "on_each_pair's_order": {"agree": 10, "disagree": 0}}, "HSE06 against r²SCAN": {"on_each_member's_sign": {"agree": 5, "disagree": 0}, "on_each_pair's_order": {"agree": 10, "disagree": 0}, "mean_difference": -0.02, "mean_absolute_difference_as_percent_of_the_mean_size": 0.8, "mean_absolute_difference_in_changes_between_members_as_percent_of_their_mean_size": 2.4}, "PBEsol against r²SCAN": {"on_each_member's_sign": {"agree": 5, "disagree": 0}, "on_each_pair's_order": {"agree": 10, "disagree": 0}, "mean_difference": -3.68, "mean_absolute_difference_as_percent_of_the_mean_size": 9.1, "mean_absolute_difference_in_changes_between_members_as_percent_of_their_mean_size": 7.3}}}, {"quantity": "the guest's mean stiffness against being moved alone, as a change in per cent from that of the atom that it replaces", "methods_and_checks": ["Each value is from VASP's force constants in that method, our T-matrix for one defect, and phono3py's Boltzmann equation, with our own sum over the three lowest branches. HSE06 and PBEsol take part of their force constants from r²SCAN, so the three aren't independent. Scattering by free carriers is left out, and for dopants that give them the measured added resistivity is typically four times r²SCAN's. For other impurities r²SCAN's is typically off by a factor of 1.6, either way. Both missed our pass mark of 1.5."], "members": [{"member": "C", "r²SCAN": 28.0, "HSE06": 28.0, "PBEsol": 32.0}, {"member": "O", "note": "In r²SCAN the guest has moved 0.8 Å off the site of the P that it replaces, so it isn't a plain substitution.", "r²SCAN": -15.0, "HSE06": -16.0, "PBEsol": -17.0}, {"member": "Si", "r²SCAN": 7.0, "HSE06": 6.0, "PBEsol": 6.0}, {"member": "Ge", "r²SCAN": 3.0, "HSE06": 3.0, "PBEsol": 2.0}, {"member": "Sn", "r²SCAN": 0.0, "HSE06": -1.0, "PBEsol": -2.0}], "agreement": {"margin": 2.0, "all methods": {"on_each_member's_sign": {"agree": 3, "disagree": 0, "too_close_to_tell": 2}, "on_each_pair's_order": {"agree": 10, "disagree": 0}}, "HSE06 against r²SCAN": {"on_each_member's_sign": {"agree": 4, "disagree": 0, "too_close_to_tell": 1}, "on_each_pair's_order": {"agree": 10, "disagree": 0}, "mean_difference": -0.6, "mean_absolute_difference_as_percent_of_the_mean_size": 5.7, "mean_absolute_difference_in_changes_between_members_as_percent_of_their_mean_size": 3.2}, "PBEsol against r²SCAN": {"on_each_member's_sign": {"agree": 3, "disagree": 0, "too_close_to_tell": 2}, "on_each_pair's_order": {"agree": 10, "disagree": 0}, "mean_difference": -0.4, "mean_absolute_difference_as_percent_of_the_mean_size": 18.9, "mean_absolute_difference_in_changes_between_members_as_percent_of_their_mean_size": 14.0}}}]}